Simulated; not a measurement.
{"title": "GaH(g) + NH₂* → NH(GaH₂)*, at a surface Al atom on otherwise H-covered AlN(0001)", "sort": "insertion in a surface bond", "process": "epitaxy on AlN from the vapour, or its doping, pretreatment or contamination", "equation": "GaH(g) + NH₂* → NH(GaH₂)*", "surface": "H-covered AlN(0001): the face that ends in Al. Three top atoms in four bear H, except at the reacting site. The site is two neighbouring top atoms (Al and Al), of which the first bears NH₂ and the second H. The step takes place at the first of those two atoms. In the equation, * marks a group on the surface.", "molecules": ["gallium monohydride"], "series": [{"series": "insertion in a surface bond, as the crystal changes (reaction: GaH(g) + NH₂* → NH(GaH₂)*; face: (0001); cover of the other sites: H; other atom's group: H)", "what_changes": "the crystal", "here": "AlN, at a surface Al atom, with one top atom in four uncovered"}, {"series": "insertion in a surface bond, as the reaction changes (crystal: AlN; face: (0001); cover of the other sites: H; other atom's group: H; at a surface Al atom, with one top atom in four uncovered)", "what_changes": "the reaction", "here": "GaH(g) + NH₂* → NH(GaH₂)*"}], "method": {"slab": "The slab has 8 atomic layers, and was built at the bulk's r²SCAN+rVV10 lattice constants. Its lowest two layers are held, as is the underside's ending of H on three dangling bonds in four and BF₃ on the fourth. The top's reconstruction and cover were chosen, and weren't tested against others. For this record DFT relaxed all but the 45 held atoms of the slab's 128 (Al₄₈B₃N₄₉H₁₉F₉), in a periodic cell of 10.75 by 10.75 Å at 120° (1.00 nm²) that is 27.5 Å high.", "dft": "Plane-wave PAW DFT in our DFT code, with a cutoff of 570 eV (around which the plane waves fade out), a 2×2 mesh of k-points shifted from Γ by 0.5 and 0.5 of a step, Gaussian smearing of 0.02 eV and a dipole correction. Each gas is one molecule in a box, at the same cutoff. Structures were converged on r²SCAN+rVV10's own forces, to 0.03 eV/Å unless a doubt says otherwise, by our optimiser, in which a learned potential only chooses the next point. Each energy is then a single point with a search for lower electronic states, magnetic ones included. The values in HSE06-D3(BJ), rev-vdW-DF2, RPBE and ωB97M-V are such single points on r²SCAN+rVV10's structures, and not those methods' own minima or saddles. RPBE has no dispersion term, so can put a state that dispersion binds, as it does a large adsorbed molecule, far too high.", "search": "Paths were searched with the potential PET-MAD (PET-MAD-S 1.6, learned from r²SCAN without spin), with D3(BJ) added. From 2 choices of reacting atoms it relaxed 112 poses with the bonds half made, tried to climb from 19 of them to saddles, and drove the bonds from 26 other starts, and found 8 paths, repeats included. 3 of the lowest paths were then tried in DFT. The record gives one that runs downhill from the gas if there is one, and otherwise the lowest, preferring those without side reactions. Each saddle has a negative curvature in DFT, and was followed down on both sides. A lower path, or another reaction altogether, may exist. Any barrier between the gas and the path's start wasn't searched for in DFT.", "zero_point_terms": "They are harmonic, from the vibrations of 7 atoms at and around the reacting bonds, with all the others held. Each is for r²SCAN+rVV10's own states, and needn't suit a method whose value is between others.", "warnings": "The optimiser's points go through the program's interface for dynamics, which can warn of a trajectory's energy whenever the search jumps to an unrelated structure. A real change of electronic state at a given structure shows against its single point, and is then listed as a doubt."}, "known_errors": ["This sort of step hasn't been checked against measurements. Where 17 of our saddles' energies from the gas were set against experiments, mostly for small molecules on silicon and metals, r²SCAN+rVV10 was off by 0.38 eV on average (70% of their mean size), and too low in 16. On the same structures the error was 0.30 eV (55%) in rev-vdW-DF2, 0.28 eV (51%) in RPBE.", "In 94 random steps of this kind, a second search with two to four times the tries found a path more than 0.1 eV lower, or one with no barrier, in 6, where barriers averaged 1.0 eV. Six slower ones hadn't ended, and neither search can find a mechanism that wasn't among its routes.", "On our structures, mostly of non-metals, VASP's single points repeated 133 of r²SCAN+rVV10's barriers to 0.008 eV on average (1% of their mean size), and 159 reaction energies to 0.012 eV (1%). A finer k-mesh moved such values by under 0.01 eV on average (under 1%), and by 0.17 eV at most.", "Energies are electronic ones, extrapolated to no smearing, with no zero-point, thermal or entropy terms and no spin–orbit coupling. They hold for this slab and coverage, and the slab's size wasn't varied for this case."], "doubts": ["Some of these results are doubtful; see the notes after them."], "reacting_bonds": {"site_and_mechanism": "the Ga atom enters the N–H bond", "bonds_to_form": ["Ga129–N126", "Ga129–H128"], "bonds_to_break": ["N126–H128"]}, "outcome": "One saddle was found on the path.", "values": [{"quantity": "barrier"}, {"quantity": "saddle's energy from the gas"}, {"quantity": "reverse barrier"}, {"quantity": "adsorption energy", "definition": "The energy of the adsorbed complex less that of the reactants apart. It's negative where the gas binds, before it reacts. Only places near the reacting sites were searched.", "eV": {"r²SCAN+rVV10": -2.82, "HSE06-D3(BJ)": -2.84, "rev-vdW-DF2": -2.4, "RPBE": -1.98, "ωB97M-V": -2.48}, "agreement": "The slab's 4 methods with dispersion agree on the sign, and span 0.44 eV, or 16% of r²SCAN+rVV10's value. RPBE, without dispersion, has the same sign as r²SCAN+rVV10.", "zero_point_term_to_add_eV": {"r²SCAN+rVV10": 0.11}}, {"quantity": "reaction energy", "definition": "The energy of the path's end less that of the reactants apart. It's negative where the step releases energy. The product is the minimum in which this path ends, and may not be the lowest.", "eV": {"r²SCAN+rVV10": -2.29, "HSE06-D3(BJ)": -2.19, "rev-vdW-DF2": -1.79, "RPBE": -1.34, "ωB97M-V": -1.93}, "agreement": "The slab's 4 methods with dispersion agree on the sign, and span 0.50 eV, or 22% of r²SCAN+rVV10's value. RPBE, without dispersion, has the same sign as r²SCAN+rVV10.", "zero_point_term_to_add_eV": {"r²SCAN+rVV10": 0.0}}], "states": {"about": "All of these are r²SCAN+rVV10's, unless a key names another method. An atom's number is its place in the cell, and a bonded neighbour is any atom within about 1.3 times the sum of the covalent radii, which at a saddle can be a mere contact. Energies count from the surface before the step, with any arriving gas far away. An imaginary wavenumber is from DFT's curvature along a direction that the optimiser's model gave, so its size is a lower limit. Stiff vibrations are the harmonic ones above 1300 cm⁻¹, of the atoms around the reacting bonds alone. A slab's gap and edges are those of the whole thin slab at its k-points, surface states and underside included, so they aren't the material's own. Those points omit Γ, so they can overstate even the slab's gap, and serve only to compare states. Where a molecule has no bound empty level, its LUMO is a state of its box. The dipole is the whole cell's, and is positive where its positive end is on top.", "in_order": [{"state": "the surface before the step", "is": "a minimum", "lengths_Å": {"N126–H128": 1.02}, "stiff_vibrations_per_cm": [1553, 3384, 3486], "bonded_neighbours_Å": {"N126": "H128 1.02, H127 1.02, Al6 2.00, Al10 2.02", "H128": "N126 1.02"}, "bader_charges_e": {"N126": -1.65, "H128": 0.41}, "gap_eV": {"r²SCAN+rVV10": 4.24, "HSE06-D3(BJ)": 5.02}, "band_edges_from_the_vacuum_eV": {"r²SCAN+rVV10": {"highest_filled": -7.56, "lowest_empty": -3.32}, "HSE06-D3(BJ)": {"highest_filled": -8.07, "lowest_empty": -3.04}}, "dipole_e_Å": 0.08}, {"state": "the arriving gas", "is": "a molecule of GaH", "stiff_vibrations_per_cm": [1589], "bonded_neighbours_Å": {"Ga129": "H130 1.67"}, "bader_charges_e": {"Ga129": 0.51}, "homo_lumo_gap_eV": {"r²SCAN+rVV10": 3.02, "HSE06-D3(BJ)": 3.52}}, {"state": "the adsorbed complex", "is": "a minimum off the path, the lowest that was found with the gas whole, which may lie at another site", "energy_eV": -2.82, "lengths_Å": {"Ga129–Al5": 2.5, "Ga129–H120": 1.87}, "stiff_vibrations_per_cm": [1564, 1975, 3359, 3503], "bonded_neighbours_Å": {"Al5": "N18 1.89, N15 1.91, N19 1.91, Ga129 2.50", "H120": "Al7 1.68, Ga129 1.87", "Ga129": "H130 1.55, H120 1.87, H125 1.93, Al5 2.50"}, "bader_charges_e": {"Al5": 2.37, "H120": -0.69, "Ga129": 0.29, "sum over the atoms from the gas": -0.05}, "gap_eV": {"r²SCAN+rVV10": 3.46, "HSE06-D3(BJ)": 4.06}, "dipole_e_Å": 0.29, "other_bonds_since_the_reactants": "Al5–Ga129, H120–Ga129 and H125–Ga129 formed"}, {"state": "the path's start", "is": "a minimum", "energy_eV": -2.76, "lengths_Å": {"Ga129–N126": 2.25, "Ga129–H128": 2.61, "N126–H128": 1.02}, "other_bonds_since_the_reactants": "Al1–H130 formed, and Al10–N126 parted"}, {"state": "the saddle", "is": "a saddle", "energy_eV": 0.08, "lengths_Å": {"Ga129–N126": 2.0, "Ga129–H128": 1.6, "N126–H128": 1.65}, "angles_deg": {"H128–N126–Ga129": 51, "N126–H128–Ga129": 76}, "imaginary_wavenumber_per_cm": 1321, "stiff_vibrations_per_cm": [1451, 1763, 3503], "bonded_neighbours_Å": {"N126": "H127 1.02, Al6 1.81, Ga129 2.00", "H128": "Ga129 1.60", "Ga129": "H128 1.60, H130 1.75, H125 1.78, N126 2.00"}, "bader_charges_e": {"N126": -1.59, "H128": 0.03, "Ga129": 0.92, "sum over the atoms from the gas": 0.29}, "gap_eV": {"r²SCAN+rVV10": 2.39, "HSE06-D3(BJ)": 2.96}, "dipole_e_Å": -0.04, "other_bonds_since_the_reactants": "Al1–H130 and H125–Ga129 formed, and Al10–N126 parted"}, {"state": "the path's end", "is": "a minimum", "energy_eV": -2.29, "lengths_Å": {"Ga129–N126": 1.83, "Ga129–H128": 1.52, "N126–H128": 3.11}, "stiff_vibrations_per_cm": [1627, 2088, 3540], "bonded_neighbours_Å": {"N126": "H127 1.01, Al6 1.80, Ga129 1.83", "H128": "Ga129 1.52", "Ga129": "H128 1.52, H125 1.76, H130 1.80, N126 1.83"}, "bader_charges_e": {"N126": -1.7, "H128": -0.29, "Ga129": 1.37, "sum over the atoms from the gas": 0.69}, "gap_eV": {"r²SCAN+rVV10": 3.37, "HSE06-D3(BJ)": 4.22}, "dipole_e_Å": 0.06, "other_bonds_since_the_reactants": "Al1–H130 and H125–Ga129 formed, and Al10–N126 parted"}]}, "structures": {"about": "Positions in Å of the reacting groups and the atoms that hold them, with the vacuum along +z. The slab is periodic in its plane, so two bonded atoms may be printed a cell apart. The minima and saddles are r²SCAN+rVV10's.", "the path's start": "Al1 3.57 0.01 16.08; Al6 3.57 3.08 16.11; H125 1.05 1.51 17.72; N126 3.48 3.00 17.98; H127 4.40 3.06 18.42; H128 2.92 3.74 18.38; Ga129 2.55 1.25 19.05; H130 3.45 0.13 17.71", "the saddle": "Al1 3.57 0.00 16.04; Al6 3.58 3.11 16.13; H125 1.16 1.45 17.70; N126 3.52 3.01 17.94; H127 4.38 3.13 18.46; H128 2.68 2.83 19.35; Ga129 2.64 1.37 18.69; H130 3.37 0.07 17.75", "the path's end": "Al1 3.57 0.02 16.05; Al6 3.59 3.11 16.13; H125 1.15 1.50 17.71; N126 3.45 3.08 17.92; H127 4.21 3.41 18.51; H128 2.37 1.04 20.00; Ga129 2.65 1.59 18.61; H130 3.36 0.20 17.71"}, "notes_on_the_results": {"doubts": ["As relaxed, the surface differs from the surface as it was built and described: it has gained 1 Al–N bond.", "Another proposed path, which might be lower, came to nothing in DFT. A fragment took another site first."]}, "run_times": ["relaxations with the learned potential PET-MAD and D3(BJ) (128 atoms): 161 s on 8 vCPUs (AMD EPYC).", "search for the step's paths with the learned potential PET-MAD and D3(BJ) (130 atoms): 6,871 s on 16 vCPUs (AMD EPYC).", "r²SCAN+rVV10 relaxation in our DFT code, with the learned potential PET-MAD choosing the steps, 6 runs (128 to 130 atoms): 108 to 641 s each on 16 vCPUs (AMD EPYC, AMD EPYC 9755, Intel Xeon).", "r²SCAN+rVV10 single point in our DFT code, with a search for lower electronic states, 9 runs (128 to 130 atoms): 83 to 456 s each on 16 vCPUs (AMD EPYC, AMD EPYC 9755, Intel Xeon, Intel Xeon 6975P-C).", "r²SCAN+rVV10 relaxation of a molecule in our DFT code, with the learned potential PET-MAD choosing the steps (2 atoms): 35 s on 8 vCPUs (AMD EPYC).", "r²SCAN+rVV10 single point of a molecule in our DFT code, with a search for lower electronic states (2 atoms): 52 s on 8 vCPUs (AMD EPYC).", "r²SCAN+rVV10 search for saddles and their ends in our DFT code, with the learned potential PET-MAD choosing the steps (130 atoms): 3,248 s on 16 vCPUs (AMD EPYC).", "rev-vdW-DF2 single point of a molecule in our DFT code, with a search for lower electronic states (2 atoms): 16 s on 8 vCPUs (AMD EPYC).", "RPBE single point of a molecule in our DFT code, with a search for lower electronic states (2 atoms): 9 s on 8 vCPUs (AMD EPYC).", "HSE06-D3(BJ) single point of a molecule in our DFT code, with a search for lower electronic states (2 atoms): 16 s on 8 vCPUs (AMD EPYC).", "ωB97M-V single point of a molecule in our DFT code, with a search for lower electronic states (2 atoms): 58 s on 8 vCPUs (AMD EPYC).", "rev-vdW-DF2 single point in our DFT code, with a search for lower electronic states (128 atoms): 96 s on 16 vCPUs (Intel Xeon 6975P-C).", "RPBE single point in our DFT code, with a search for lower electronic states (128 atoms): 90 s on 16 vCPUs (Intel Xeon).", "HSE06-D3(BJ) single point in our DFT code, with a search for lower electronic states (128 atoms): 388 s on 16 vCPUs (AMD EPYC).", "ωB97M-V single point in our DFT code, with a search for lower electronic states (128 atoms): 3,047 s on 16 vCPUs (Intel Xeon).", "rev-vdW-DF2 single points on 3 structures in our DFT code, with a search for lower electronic states (130 atoms): 417 s on 16 vCPUs (Intel Xeon).", "RPBE single points on 3 structures in our DFT code, with a search for lower electronic states (130 atoms): 571 s on 16 vCPUs (Intel Xeon).", "HSE06-D3(BJ) single points on 3 structures in our DFT code, with a search for lower electronic states (130 atoms): 4,168 s on 16 vCPUs (Intel Xeon).", "ωB97M-V single points on 3 structures in our DFT code, with a search for lower electronic states (130 atoms): 7,884 s on 16 vCPUs (AMD EPYC).", "r²SCAN+rVV10 force constants by finite differences in our DFT code, 4 runs (128 to 130 atoms): 318 to 1,415 s each on 16 vCPUs (AMD EPYC, Intel Xeon).", "r²SCAN+rVV10 force constants by finite differences in our DFT code (2 atoms): 32 s on 8 vCPUs (AMD EPYC)."]}